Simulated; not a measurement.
{"title": "an adsorbed TiI₂ taking I from the terrace, and leaving as TiI₃, on Ti(0001) with 1 I on the cell's terrace", "sort": "a metal adatom's uptake of a ligand, and its desorption", "process": "chemical etching, by neutral molecules or atoms in a vacuum, with no ions, light or solvent", "equation": "*TiI₂ + *I → TiI₃(g)", "notation": "A star marks an atom or group that is bound to the metal, and (g) one molecule in the gas. The adatom is written with every ligand that touches it, whether or not that also touches the terrace.", "surface": "Ti(0001), with one Ti adatom as *TiI₂, and 1 further I on the terrace in each cell (0.8 per nm²). A learned potential relaxed 240 arrangements, and DFT 3 of the lowest that have just those ligands on the adatom, a further I near it and a whole terrace. The lowest that kept those ligands and the terrace in DFT is used, and another form may be lower.", "series": [{"series": "A metal's adatom takes a ligand from the terrace and desorbs (the element that it takes: I; the atoms of that element that it already has: 2; its other ligands, which are O atoms: 0; the atoms of that element on the cell's terrace: 1)", "what_changes": "the metal and its face", "here": "Ti on Ti(0001)"}, {"series": "A metal's adatom takes a ligand from the terrace and desorbs (the metal and its face: Ti on Ti(0001); the atoms of that element that it already has: 2; its other ligands, which are O atoms: 0; the atoms of that element on the cell's terrace: 1)", "what_changes": "the element that it takes", "here": "I"}, {"series": "A metal's adatom takes a ligand from the terrace and desorbs (the metal and its face: Ti on Ti(0001); the element that it takes: I; its other ligands, which are O atoms: 0; the atoms of that element on the cell's terrace: 1)", "what_changes": "the atoms of that element that it already has", "here": 2}, {"series": "A metal's adatom takes a ligand from the terrace and desorbs (the metal and its face: Ti on Ti(0001); the element that it takes: I; the atoms of that element that it already has: 2; its other ligands, which are O atoms: 0)", "what_changes": "the atoms of that element on the cell's terrace", "here": 1}], "method": {"slab": "The slab was cut from the bulk crystal, with 4 atomic layers. The lowest 2 are held at the bulk's places. For this record DFT relaxed all but the 32 held atoms of the slab's 68 (Ti₆₅I₃), in a periodic cell of 11.71 by 11.71 Å at 120° (1.19 nm²) that is 22.5 Å high.", "dft": "Plane-wave PAW DFT, with a cutoff of 510 eV (around which the plane waves fade out), a 3×3 mesh of k-points centred on Γ, Gaussian smearing of 0.2 eV and a dipole correction. Each gas is one molecule in a box, at the same cutoff. Structures were converged on r²SCAN+rVV10's own forces, to 0.03 eV/Å unless a doubt says otherwise, by our optimiser, in which a learned potential only chooses the next point. Each energy is then a single point with a search for lower electronic states, magnetic ones included. That search keeps the metal's magnetic order.", "search": "Paths were searched with the potential PET-MAD (PET-MAD-S 1.6, learned from r²SCAN without spin), with D3(BJ) added. From 2 choices of reacting atoms it relaxed 94 poses with the bonds half made, tried to climb from 0 of them to saddles, and drove the bonds from 10 other starts, and found 10 paths, repeats included. The choices were of these sorts: with I pulled along the terrace; with I pulled off the terrace. 3 of the lowest paths were then tried in DFT. The record gives the lowest, preferring those without side reactions. Each saddle has a negative curvature in DFT, and was followed down on both sides. A lower path, or another reaction altogether, may exist. Beside those counts, a second search from 20 new starts, with another learned potential, offered DFT one further path. The path that is given came from it. The path leaves out a move of over 1 Å on the terrace. So a learned potential tried 161 hops, turns and uptakes, in search of a whole route, with any minima that the terrace's symmetry or an exchange of like atoms relates taken as one. DFT sized 1 route, by a few steps of relaxation at new minima, and across the proposed modes of new saddles.", "zero_point_terms": "They are harmonic, from the vibrations of 8 atoms at and around the reacting bonds, with all the others held.", "warnings": "The optimiser's points go through the program's interface for dynamics, which can warn of a trajectory's energy whenever the search jumps to an unrelated structure. A real change of electronic state at a given structure shows against its single point, and is then listed as a doubt."}, "known_errors": ["This sort of step hasn't been checked against measurements. In a related check of 14 measured bonds of H, O, Cl and I atoms to metals, r²SCAN+rVV10 overbound by a mean 12% (28% in the four with a halogen), where RPBE erred by 5%.", "In 25 such steps whose site and path were searched again, from other seeds and harder, the barrier moved by a mean 0.09 eV (16%). It fell by 0.1 to 0.2 eV in four, and rose by 0.1 to 0.5 eV in six. ", "Energies are electronic ones, extrapolated to no smearing, with no zero-point, thermal or entropy terms and no spin–orbit coupling. They hold for this slab and coverage, and the slab's size wasn't varied for this case.", "The adatom stands for one that a step edge, an ion or earlier etching has supplied, and the cost of making it isn't included. Real metals often etch through a thicker reacted layer, or as dimers and trimers, which weren't calculated."], "doubts": ["The leaving molecule has an open shell, for which semilocal DFT without spin–orbit coupling is less sure. That bears only on the energies to the gas."], "reacting_bonds": {"mechanism_searched": "The adatom binds one more I, which may also stay bound to the terrace. The path ends at the adsorbed TiI₃, if that has a minimum, and the desorption is then given only as an energy.", "bonds_to_form": ["Ti65–I68"], "bonds_free_to_break_or_stay": ["Ti61–I68", "Ti57–I68"]}, "outcome": "One saddle was found on the path. The step's largest rise is from the surface before the step to the products apart. The barrier counts from before a move of 1.6 Å to the path's start, whose own saddle wasn't located. At the path's end the new ligand is on 2 terrace atoms.", "values": [{"quantity": "barrier", "definition": "The energy of the saddle less that of the surface before the step. The path itself starts 0.04 eV above the latter, and no saddle between those two was converged.", "eV": {"r²SCAN+rVV10": 0.08, "rev-vdW-DF2": 0.12, "RPBE": 0.13}, "agreement": "The slab's 2 methods with dispersion span 0.04 eV.", "zero_point_term_to_add_eV": {"r²SCAN+rVV10": -0.01}}, {"quantity": "largest rise", "definition": "Each method's own largest rise from one state to a later one, between the reactants and the products, among the states that it calculated. In r²SCAN+rVV10 it's from the surface before the step to the products apart.", "eV": {"r²SCAN+rVV10": 5.78, "rev-vdW-DF2": 5.95, "RPBE": 4.19}, "agreement": "The slab's 2 methods with dispersion span 0.17 eV, or 3% of r²SCAN+rVV10's value.", "zero_point_term_to_add_eV": {"r²SCAN+rVV10": -0.02}}, {"quantity": "reaction energy", "definition": "The energy of the products apart less that of the surface before the step. It's negative where the step releases energy. The surface after was relaxed from this path's end, and may not be in its lowest form.", "eV": {"r²SCAN+rVV10": 5.78, "rev-vdW-DF2": 5.95, "RPBE": 4.19}, "agreement": "The slab's 2 methods with dispersion agree on the sign, and span 0.17 eV, or 3% of r²SCAN+rVV10's value. RPBE, without dispersion, has the same sign as r²SCAN+rVV10.", "zero_point_term_to_add_eV": {"r²SCAN+rVV10": -0.02}}, {"quantity": "reaction energy before anything leaves", "definition": "The energy of the path's end less that of the surface before the step. The path's end may not be the adsorbed product's lowest form.", "eV": {"r²SCAN+rVV10": 0.08, "rev-vdW-DF2": 0.1, "RPBE": 0.12}, "zero_point_term_to_add_eV": {"r²SCAN+rVV10": -0.01}}, {"quantity": "desorption energy of what leaves", "definition": "The energy of the products apart less that of the path's end. It includes the surface's relaxation afterwards, and no barrier to it was searched for. The path's end may not be the adsorbed product's lowest form.", "eV": {"r²SCAN+rVV10": 5.7, "rev-vdW-DF2": 5.85, "RPBE": 4.07}, "agreement": "The slab's 2 methods with dispersion agree on the sign, and span 0.15 eV, or 3% of r²SCAN+rVV10's value. RPBE, without dispersion, has the same sign as r²SCAN+rVV10.", "zero_point_term_to_add_eV": {"r²SCAN+rVV10": -0.01}}], "rate_constants": {"about": "log₁₀ of rates in s⁻¹ over one saddle at one site, by harmonic transition-state theory. Each takes its method's energies, and r²SCAN+rVV10's quantum vibrations of the atoms that the zero-point terms cover, with those under 50 cm⁻¹ raised to that. The spread is that of the methods with dispersion. It isn't the whole error, since tunnelling, other paths, anharmonic motion and the other atoms' entropy are left out. None is given where a barrier is too low for the theory, or from a molecule that the method binds by under 3kT. They haven't been checked against measurements, and aren't rates of growth or etching.", "tables": [{"of": "From the surface before the step over the saddle. The products lie above this saddle, so the whole step can be far slower.", "rates": [{"celsius": 25, "log10_per_second": {"r²SCAN+rVV10": 11.2, "rev-vdW-DF2": 10.4, "RPBE": 10.4}, "spread_in_decades": 0.8}, {"celsius": 250, "log10_per_second": {"r²SCAN+rVV10": 11.7, "rev-vdW-DF2": 11.3, "RPBE": 11.3}, "spread_in_decades": 0.4}, {"celsius": 600, "log10_per_second": {"r²SCAN+rVV10": 12.0, "rev-vdW-DF2": 11.8, "RPBE": 11.7}, "spread_in_decades": 0.2}]}]}, "notes": ["A separate search found no form of the adsorbed product that lies more than 0.05 eV below the path's end in r²SCAN+rVV10.", "rev-vdW-DF2's values are less sure, since the program warned of the surface before the step, the saddle, the path's end and the surface after the step (unconfirmed state, changed order).", "In rev-vdW-DF2 the atoms' moments differ much from r²SCAN+rVV10's in the surface before the step, the saddle, the path's end and the surface after the step.", "RPBE's values are less sure, since the program warned of the saddle and the path's end (lower energy magnetic state).", "In RPBE the atoms' moments differ much from r²SCAN+rVV10's in the surface before the step, the saddle, the path's end and the surface after the step."], "states": {"about": "All of these are r²SCAN+rVV10's, unless a key names another method. An atom's number is its place in the cell, and a bonded neighbour is any atom within about 1.3 times the sum of the covalent radii, which at a saddle can be a mere contact. Energies count from the surface before the step, with any arriving gas far away. An imaginary wavenumber is from DFT's curvature along a direction that the optimiser's model gave, so its size is a lower limit. Bader's charges are left out where their basins were doubtful, and on a slab with covalent bonds between like atoms, where their signs can mislead. Löwdin's are on another scale, and are too positive by the electrons that their orbitals miss, as their mean shows. Atoms' moments are Hirshfeld's. Where a molecule has no bound empty level, its LUMO is a state of its box. A d band's centre is taken from 10 eV below the Fermi level to 5 eV above. The dipole is the whole cell's, and is positive where its positive end is on top.", "in_order": [{"state": "the surface before the step", "is": "a minimum", "energy_eV": 0.0, "lengths_Å": {"Ti65–I68": 4.9, "Ti61–I68": 2.88, "Ti57–I68": 2.87}, "bonded_neighbours_Å": {"Ti57": "9 Ti at 2.77 to 3.06, I68 2.87", "Ti61": "9 Ti at 2.80 to 3.08, I68 2.88", "Ti65": "Ti55 2.30, Ti54 3.02, Ti50 3.04, Ti59 3.35, Ti51 3.35, I66 2.94, I67 2.95", "I68": "Ti57 2.87, Ti61 2.88, Ti60 2.88"}, "loewdin_charges_e": {"Ti57": 0.23, "Ti61": 0.26, "Ti65": 0.39, "I68": -0.23, "mean of all atoms": 0.17}, "moments_muB": {"cell": 7.46, "Ti57": -1.19, "Ti61": -1.24, "Ti65": 1.04, "I68": -0.18}, "work_function_eV": 3.72, "d_band_centres_from_the_fermi_level_eV": {"Ti57": 0.96, "Ti61": 0.95, "Ti65": 0.95}, "cell's_moment_by_method_muB": {"r²SCAN+rVV10": 7.5, "rev-vdW-DF2": 10.9, "RPBE": 8.3}, "dipole_e_Å": 0.25}, {"state": "the path's start", "is": "a minimum", "energy_eV": 0.04, "lengths_Å": {"Ti65–I68": 4.0, "Ti61–I68": 4.1, "Ti57–I68": 2.89}, "other_bonds_since_the_reactants": "Ti56–I68 formed"}, {"state": "the saddle", "is": "a saddle", "energy_eV": 0.08, "lengths_Å": {"Ti65–I68": 3.21, "Ti61–I68": 4.39, "Ti57–I68": 3.18}, "angles_deg": {"Ti61–I68–Ti65": 109, "Ti57–I68–Ti65": 116}, "imaginary_wavenumber_per_cm": 28, "bonded_neighbours_Å": {"Ti57": "9 Ti at 2.81 to 3.01, I68 3.18", "Ti61": "9 Ti at 2.75 to 3.05", "Ti65": "Ti55 2.25, Ti54 3.18, Ti50 3.19, Ti59 3.29, Ti51 3.30, Ti60 3.35, Ti56 3.35, I66 2.99, I67 2.99, I68 3.21", "I68": "Ti56 2.89, Ti60 2.89, Ti57 3.18, Ti65 3.21"}, "loewdin_charges_e": {"Ti57": 0.25, "Ti61": 0.2, "Ti65": 0.46, "I68": -0.25, "mean of all atoms": 0.17}, "moments_muB": {"cell": 6.63, "Ti57": -1.34, "Ti61": -1.46, "Ti65": 0.97, "I68": -0.15}, "work_function_eV": 3.83, "dipole_e_Å": 0.17, "other_bonds_since_the_reactants": "Ti56–I68 formed"}, {"state": "the path's end", "is": "a minimum", "energy_eV": 0.08, "lengths_Å": {"Ti65–I68": 2.92, "Ti61–I68": 4.64, "Ti57–I68": 3.61}, "bonded_neighbours_Å": {"Ti57": "9 Ti at 2.78 to 3.03", "Ti61": "9 Ti at 2.74 to 3.05", "Ti65": "Ti55 2.26, Ti50 3.18, Ti54 3.18, Ti51 3.30, Ti59 3.30, Ti56 3.36, Ti60 3.36, I68 2.92, I67 2.96, I66 2.96", "I68": "Ti56 2.91, Ti60 2.91, Ti65 2.92"}, "loewdin_charges_e": {"Ti57": 0.22, "Ti61": 0.2, "Ti65": 0.47, "I68": -0.25, "mean of all atoms": 0.17}, "moments_muB": {"cell": 6.32, "Ti57": -1.34, "Ti61": -1.46, "Ti65": 0.88, "I68": -0.13}, "work_function_eV": 3.86, "dipole_e_Å": 0.15, "other_bonds_since_the_reactants": "Ti56–I68 formed"}, {"state": "the surface after the step", "is": "a minimum", "bonded_neighbours_Å": {"Ti57": "9 Ti at 2.77 to 2.93", "Ti61": "9 Ti at 2.77 to 2.93"}, "loewdin_charges_e": {"Ti57": 0.2, "Ti61": 0.2, "mean of all atoms": 0.18}, "moments_muB": {"cell": 0.58, "Ti57": -1.5, "Ti61": -1.5}, "work_function_eV": 4.06, "cell's_moment_by_method_muB": {"r²SCAN+rVV10": 0.6, "rev-vdW-DF2": 13.9, "RPBE": 1.9}, "dipole_e_Å": 0.01}, {"state": "the leaving gas", "is": "a molecule of TiI₃", "lengths_Å": {"Ti65–I68": 2.56}, "bonded_neighbours_Å": {"Ti65": "I66 2.55, I67 2.56, I68 2.56", "I68": "Ti65 2.56"}, "bader_charges_e": {"Ti65": 1.51, "I68": -0.5}, "loewdin_charges_e": {"Ti65": 0.9, "I68": -0.25, "mean of all atoms": 0.04}, "moments_muB": {"molecule": 1.0, "Ti65": 1.11}, "homo_lumo_gap_eV": {"r²SCAN+rVV10": 1.87}}]}, "structures": {"about": "Positions in Å of the reacting groups and the atoms that hold them, with the vacuum along +z. The minima and saddles are r²SCAN+rVV10's. The slab is periodic in its plane, so two bonded atoms may be printed a cell apart.", "the path's start": "Ti50 0.12 3.45 12.99; Ti51 -1.37 5.96 13.07; Ti54 2.81 3.45 12.99; Ti55 1.46 5.88 12.51; Ti56 0.04 8.33 13.11; Ti57 1.46 11.04 12.98; Ti58 5.83 3.41 13.03; Ti59 4.30 5.96 13.07; Ti60 2.89 8.33 13.11; Ti61 -1.47 0.85 12.96; Ti62 -2.90 3.41 13.03; Ti65 1.46 5.49 14.77; I66 4.08 4.33 15.46; I67 -1.15 4.33 15.46; I68 1.47 9.45 15.38", "the saddle": "Ti50 0.11 3.46 13.04; Ti51 -1.37 5.96 13.04; Ti54 2.82 3.46 13.04; Ti55 1.46 5.90 12.47; Ti56 0.02 8.33 13.06; Ti57 1.46 10.97 13.05; Ti58 5.83 3.39 13.05; Ti59 4.29 5.96 13.05; Ti60 2.91 8.33 13.06; Ti61 -1.46 0.84 12.96; Ti62 -2.90 3.39 13.05; Ti65 1.47 5.80 14.72; I66 4.02 4.44 15.48; I67 -1.09 4.45 15.48; I68 1.46 8.92 15.49", "the path's end": "Ti50 0.10 3.44 13.03; Ti51 -1.37 5.97 13.04; Ti54 2.82 3.44 13.03; Ti55 1.46 5.89 12.47; Ti56 0.03 8.34 13.10; Ti57 1.46 11.01 12.98; Ti58 5.82 3.41 13.04; Ti59 4.30 5.97 13.04; Ti60 2.90 8.34 13.10; Ti61 -1.47 0.84 12.96; Ti62 -2.90 3.41 13.04; Ti65 1.46 5.77 14.73; I66 4.01 4.44 15.47; I67 -1.08 4.44 15.47; I68 1.46 8.55 15.63"}, "notes_on_the_results": {"doubts": ["This slab's lowest state is magnetic in r²SCAN+rVV10, and more weakly so in RPBE, which wasn't checked against a measurement."]}, "run_times": ["search for an adatom's site with the learned potential PET-MAD and D3(BJ), 2 runs (68 atoms): 345 to 411 s each on 16 vCPUs (AMD EPYC, Intel Xeon).", "r²SCAN+rVV10 relaxation, with the learned potential PET-MAD choosing the steps, 9 runs (64 to 68 atoms): 652 to 1,533 s each on 32 vCPUs (AMD EPYC, Intel Xeon, Intel Xeon 6975P-C).", "r²SCAN+rVV10 single point, with a search for lower electronic states, 11 runs (64 to 68 atoms): 279 to 740 s each on 32 vCPUs (AMD EPYC 9755, Intel Xeon).", "r²SCAN+rVV10 relaxations of a molecule in the DFT code, from several shapes and spins (4 atoms): 459 s on 8 vCPUs (Intel Xeon).", "search for the step's paths with the learned potential PET-MAD and D3(BJ) (68 atoms): 592 s on 16 vCPUs (AMD EPYC).", "starts for a second search with the learned potential PET-MAD and D3(BJ) (68 atoms): 244 s on 8 vCPUs (AMD EPYC).", "searches for saddles and their ends with a learned potential, and not DFT, 6 runs (68 atoms): 9 to 73 s each on one shared H100.", "single points on a second search's paths with the learned potential PET-MAD and D3(BJ) (68 atoms): 47 s on 4 vCPUs (AMD EPYC).", "r²SCAN+rVV10 search for saddles and their ends in the DFT code, with the learned potential PET-MAD choosing the steps (68 atoms): 2,137 s on 32 vCPUs (AMD EPYC).", "r²SCAN+rVV10 relaxation of a molecule in the DFT code, with the learned potential PET-MAD choosing the steps, 2 runs (4 atoms): 63 to 90 s each on 8 vCPUs (AMD EPYC).", "r²SCAN+rVV10 single point of a molecule in the DFT code, with a search for lower electronic states, 2 runs (4 atoms): 61 to 69 s each on 8 vCPUs (AMD EPYC).", "rev-vdW-DF2 single point of a molecule in the DFT code, with a search for lower electronic states (4 atoms): 38 s on 8 vCPUs (AMD EPYC).", "RPBE single point of a molecule in the DFT code, with a search for lower electronic states (4 atoms): 27 s on 8 vCPUs (AMD EPYC).", "rev-vdW-DF2 single point, with a search for lower electronic states, 2 runs (68 atoms): 601 to 976 s each on 32 vCPUs (AMD EPYC 9755, Intel Xeon).", "RPBE single point, with a search for lower electronic states, 2 runs (68 atoms): 722 to 900 s each on 32 vCPUs (Intel Xeon).", "rev-vdW-DF2 single points on 3 structures in the DFT code, with a search for lower electronic states (68 atoms): 1,882 s on 32 vCPUs (AMD EPYC).", "RPBE single points on 3 structures in the DFT code, with a search for lower electronic states (68 atoms): 811 s on 32 vCPUs (Intel Xeon).", "r²SCAN+rVV10 force constants by finite differences in the DFT code, 4 runs (64 to 68 atoms): 1,579 to 2,488 s each on 32 vCPUs (AMD EPYC).", "r²SCAN+rVV10 force constants by finite differences in the DFT code (4 atoms): 444 s on 8 vCPUs (Intel Xeon).", "relaxations with a learned potential, and not DFT (68 atoms): 1 s on one shared H100.", "r²SCAN+rVV10 rough relaxation of a proposed saddle across its mode in the DFT code, with the learned potential PET-MAD choosing the steps (68 atoms): 771 s on 32 vCPUs (Intel Xeon Platinum 8375C)."]}